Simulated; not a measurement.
{"formula": "RaSr3Pd2O4F4", "space_group": "P4mm", "property": "electric field gradients and quadrupole couplings", "method": {"name": "r²SCAN", "program": "dft", "known_error": "In our tests on 74 crystals, none a known magnet or with a U, 83 quadrupole couplings lay typically 10% from the measured ones, but small ones can be far off, and in four salts with nearly degenerate d orbitals Fe's Mössbauer splittings were mostly 1.6 to 3 times too large."}, "notes": ["The gradients are for atoms at rest. Vzz is the tensor's principal value of largest size. A coupling is the size of eQVzz/h, for the isotope's tabulated quadrupole moment Q (Stone, IAEA, INDC(NDS)-0833, 2021). A site's number counts its element's sites in the structure's order.", "We haven't compared a gradient at Ra with measurement, so the known error doesn't cover it.", "The gradients are those of the magnetic state, whose order, uneven filling of the orbitals or slight distortion can give a site a gradient or an asymmetry that the structure's symmetry forbids. Where it makes a site's atoms differ, the largest is given. An NQR line leaves out the hyperfine field of that order, which would split it.", "The values leave out spin–orbit coupling.", "The remaining notes are on the crystal's structure and ground state.", "Nearly all the compounds of Ra from which the hull is built are copies of like elements' compounds, so a missing competing phase is likelier than usual.", "Without a U, r²SCAN can turn an insulating oxide or halide with moments into a metal.", "r²SCAN can give a metal moments that are too large, or that the real one lacks, and can choose the wrong order."], "caution": "Some of these results are doubtful; see the notes after them.", "structure": {"cell": {"a": 4.08, "c": 13.301}, "sites": [["Ra", "1a", 0, 0, 0], ["Sr", "1a", 0, 0, 0.2818], ["Sr", "1b", 0.5, 0.5, 0.4977], ["Sr", "1b", 0.5, 0.5, 0.7603], ["Pd", "1a", 0, 0, 0.6251], ["Pd", "1b", 0.5, 0.5, 0.1412], ["O", "2c", 0.5, 0, 0.1582], ["O", "2c", 0.5, 0, 0.6308], ["F", "2c", 0.5, 0, 0.3919], ["F", "2c", 0.5, 0, 0.8678]], "relaxed_in": "r²SCAN", "starting_structure": "a guess, made by putting other elements into another crystal's structure, with its cell estimated from like compounds, by learned potentials and a fit to DFT's volumes"}, "values": {"sites": {"Ra": {"Vzz_1e21_V_per_m2": -39.4, "asymmetry": 0.0}, "Sr1": {"Vzz_1e21_V_per_m2": -1.93, "asymmetry": 0.0, "isotope": "87Sr", "quadrupole_coupling_size_MHz": 14.3, "highest_NQR_line_MHz": 2.38}, "Sr2": {"Vzz_1e21_V_per_m2": -1.02, "asymmetry": 0.0, "isotope": "87Sr", "quadrupole_coupling_size_MHz": 7.5, "highest_NQR_line_MHz": 1.25}, "Sr3": {"Vzz_1e21_V_per_m2": -1.2, "asymmetry": 0.0, "isotope": "87Sr", "quadrupole_coupling_size_MHz": 8.88, "highest_NQR_line_MHz": 1.48}, "Pd1": {"Vzz_1e21_V_per_m2": null}, "Pd2": {"Vzz_1e21_V_per_m2": null}, "O1": {"Vzz_1e21_V_per_m2": 16.2, "asymmetry": 0.32, "Vzz_axis": "at right angles to c (towards a neighbouring Pd)", "isotope": "17O", "quadrupole_coupling_size_MHz": 10.0, "highest_NQR_line_MHz": 2.95}, "O2": {"Vzz_1e21_V_per_m2": 15.6, "asymmetry": 0.26, "Vzz_axis": "at right angles to c (towards a neighbouring Pd)", "isotope": "17O", "quadrupole_coupling_size_MHz": 9.67, "highest_NQR_line_MHz": 2.86}, "F1": {"Vzz_1e21_V_per_m2": 0.51, "asymmetry": 0.57}, "F2": {"Vzz_1e21_V_per_m2": -1.46, "asymmetry": 0.74}}}, "ground_state": {"method": "r²SCAN", "program": "dft", "energy_above_hull_meV_per_atom": 73, "magnetic_order": "ferromagnetic", "kind_of_order_is_decided_in_this_method": false}, "notes_on_the_results": {"notes": ["In 10²¹ V/m², Vzz comes out as −8.86 (asymmetry 0.00) at Pd1 and −7.69 (asymmetry 0.00) at Pd2. That isn't given as a value, since it's what is left of large parts that cancel, on which our codes have disagreed.", "By Löwdin's projections, O1's p orbital along the axis of Vzz holds 1.41 electrons, and the two across it 1.78 each on average; O2's p orbital along the axis of Vzz holds 1.42 electrons, and the two across it 1.78 each on average. These counts move charge from anions to cations, so they compare only between sites with like neighbours, and to about 0.03 electron. In our tests such counts followed large changes of a gradient, but not always those of about 10%.", "At Ra, Sr1, Sr2, Sr3, F1 and F2, a coarser mesh of k-points may change the gradient by up to a quarter, or by 0.04 × 10²¹ V/m² where it is small."]}, "run_times": {"this_property": ["r²SCAN single point with electric field gradients, 2 runs (14 atoms, spin-polarised): 90 s (864 k-points) and 93 s (392 k-points) on 16 vCPUs (Intel Xeon).", "r²SCAN single point (14 atoms, 392 k-points, spin-polarised): 79 s on 16 vCPUs (Intel Xeon).", "Together these used 70 vCPU-minutes."]}}